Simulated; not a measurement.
{"formula": "PdTe2Se2", "space_group": "C2/m", "property": "band gap", "method": {"name": "HSE06, without phonons or spin–orbit coupling, but for the values that name the coupling", "program": "dft", "known_error": "In our tests HSE06 closed several narrow gaps, of up to 0.3 eV, and an optical one of 0.75 eV. A zero can also be false where the real crystal has a lower symmetry."}, "notes": ["The calculation keeps the crystal's symmetry, so it could miss a gap that needs orbitals or charges to order, or atoms to pair."], "values": {"band_gap_eV": 0.0, "band_gap_with_spin_orbit_eV": 0.0}, "structure": {"cell": {"a": 10.279, "b": 4.048, "c": 6.582, "beta": 96.79}, "sites": [["Pd", "2a", 0, 0, 0], ["Te", "4i", 0.3881, 0, 0.7686], ["Se", "4i", 0.145, 0, 0.7142]], "relaxed_in": "r²SCAN+rVV10", "starting_structure": "a calculated one from the Alexandria database"}, "ground_state": {"method": "r²SCAN+rVV10", "program": "dft", "energy_above_hull_meV_per_atom": 76, "band_gap_eV": 0.0, "band_gap_with_spin_orbit_eV": 0.0, "magnetic_order": "none"}, "notes_on_the_results": {"notes": ["When HSE06 is made self-consistent with spin–orbit coupling, there is still no gap."]}, "run_times": {"this_property": ["HSE06 single point with band energies (5 atoms, 108 k-points, bands at 8 k-points): 20 s on 16 vCPUs (AMD EPYC).", "HSE06 single point (5 atoms, 108 k-points): 11 s on 16 vCPUs (AMD EPYC).", "r²SCAN+SOC single point with band energies (5 atoms, 200 k-points, with a search for the band edges over many further k-points): 17 s on 16 vCPUs (AMD EPYC).", "HSE06+SOC single point with band energies (5 atoms, 108 k-points, bands at 5 k-points): 1.8 min on 16 vCPUs (AMD EPYC).", "r²SCAN single point, 2 runs (5 atoms): 7 s (72 k-points) and 25 s (750 k-points) on 4 vCPUs (AMD EPYC).", "r²SCAN single point with band energies (5 atoms, 360 k-points, bands at 432 k-points): 18 s on 16 vCPUs (AMD EPYC).", "Together these used 48 vCPU-minutes."]}}